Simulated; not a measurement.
{"formula": "CoPS3", "space_group": "C2/m", "property": "relaxed structure and ground state", "method": {"name": "LAK", "program": "VASP 6.6.1", "in_general": "The crystal is relaxed with density functional theory in VASP, a plane-wave PAW code, using LAK, a meta-GGA functional, with spin. DFT starts from a learned potential's guess (PET-MAD or PET-OMat) where that lies near the starting structure, and from the starting structure too where the guess goes far. A few collinear magnetic orders are tried wherever a moment survives, and the relaxation keeps the starting symmetry unless such an order lowers it. All this is at 0 K, for perfectly ordered crystals, without zero-point energy, spin–orbit coupling, a Hubbard U or long-range dispersion forces. VASP gives the energies, forces and stresses, and our own optimiser moves the atoms and the cell, with the stress corrected for the finite cutoff."}, "caution": "Some of these results are doubtful; see the notes after them.", "values": {"volume_Å3_per_atom": 20.36, "density_g_per_cm3": 3.03, "formation_energy_eV_per_atom": -0.419, "band_gap_eV": 1.17, "least_direct_gap_eV": 1.19, "magnetic_order": "antiferromagnetic", "net_spin_moment_μB_per_formula_unit": 0.0, "largest_atomic_spin_moment_μB": 2.55}, "structure": {"cell": {"a": 5.985, "b": 10.393, "c": 6.838, "beta": 106.76}, "sites": [["Co", "4g", 0, 0.1685, 0], ["P", "4i", 0.445, 0, 0.8334], ["S", "4i", 0.2473, 0, 0.237], ["S", "8j", 0.2564, 0.1652, 0.7616]], "relaxed_in": "LAK", "starting_structure": "a calculated one from the Materials Project", "before_relaxation": {"space_group": "C2/m", "cell": {"a": 5.77, "b": 9.993, "c": 6.86, "beta": 106.34}, "sites": [["Co", "4g", 0, 0.1667, 0], ["P", "4i", 0.4443, 0, 0.8357], ["S", "4i", 0.2189, 0, 0.2182], ["S", "8j", 0.25, 0.1773, 0.7826]]}}, "notes_on_the_results": {"notes": ["Relaxed CoPS₃: space group C2/m, 10 atoms in the primitive cell, 20.36 Å³ per atom, 3.03 g/cm³", "Neighbours: Co has 6 S (2 at 2.53, 2 at 2.54 and 2 at 2.55 Å) [CoS₆ octahedron, angles 86 to 95°]. P has 3 S (1 at 2.03 and 2 at 2.04 Å) and 1 P at 2.18 Å. S1 has 1 P at 2.03 Å and 2 Co at 2.55 Å. S2 has 1 P at 2.04 Å and 2 Co at 2.53 and 2.54 Å. The shortest Co–Co distance is 3.44 Å.", "The strongest bonds, judged by their lengths, form layers, and the shortest contact between those is P–S at 3.91 Å.", "Formation energy: −0.419 eV per atom, from ferromagnetic fcc Co (space group Fm-3m; LAK puts this form 66 meV per atom lower than hcp Co), black P (space group Cmce; measured enthalpies usually start from red P or else from white P, which lies higher) and orthorhombic S₈ (space group Fddd).", "Magnetism: antiferromagnetic, with no net moment. Spins are parallel out to 3.44 Å, and opposed in all of the Co–Co pairs at 3.50 Å. The spins form (010) layers 1.7 to 3.5 Å apart, two up and two down. The moments within atomic spheres, whose radii are about 0.4 of each atom's shortest bond and so grow with it, are Co ±2.55, S2 ±0.06 μB.", "This is the lowest state found from 28 collinear starts. On one structure close to the final one, rougher runs with fewer k-points give the states these energies in meV per Co, by the share of Co–Co pairs that are opposed: none at 3.44 Å, all at 3.50 Å and all at 6.84 Å, −328; this order (none at 3.44 Å, all at 3.50 Å and none at 6.84 Å), −327; all at 3.44 Å, all at 3.50 Å and half at 6.84 Å, −320; all at 3.44 Å, none at 3.50 Å and half at 6.84 Å, −293; parallel, 0. With each relaxed and with the full k-points, this state lies 24 meV per Co below parallel spins. The order that is lowest in the list has no final run to set against this one, so the pattern of the opposed spins is in doubt. The list leaves out further states, from −293 up. In the list, the state at 0 is a metal.", "Band gap (LAK): 1.17 eV, indirect. The least direct gap is 1.19 eV. That is in the zone of the magnetic cell, which is twice as large as the crystal's primitive cell and folds its bands."], "on_the_method": {"caveats": ["The order that is lowest in the list has no final run to set against this one, so the pattern of the opposed spins is in doubt."]}}, "run_times": {"this_calculation": ["The learned potential PET-OMat, first guess at the structure, which DFT may not use (10 atoms): 9 s on 4 vCPUs (AMD EPYC).", "VASP, LAK single point, 7 runs (10 atoms, light settings): from 5.5 min (24 k-points, spin-polarised) to 51 min (108 k-points, spin-polarised) on 4 vCPUs (AMD EPYC), summing to 2.0 h.", "VASP, LAK single point, 31 runs (spin-polarised, light settings): from 2.9 min (10 atoms, 180 k-points) to 67 min (40 atoms, 48 k-points) on 16 vCPUs, summing to 8.9 h.", "The learned potential PET-OMat, finite-difference Hessian to precondition DFT's relaxation, 11 runs: from 9 s (10 atoms) to 15 s (20 atoms) on 4 vCPUs, summing to 2.2 min.", "VASP, LAK relaxation, 9 runs (spin-polarised): from 18 min (10 atoms, 100 k-points, 4 steps) to 56 min (20 atoms, 12 k-points, 9 steps) on 16 vCPUs, summing to 5.7 h.", "VASP, LAK relaxation, 2 runs (20 atoms, 72 k-points, spin-polarised): 18 min (3 steps) and 51 min (5 steps) on 32 vCPUs.", "VASP, LAK single point with band energies (20 atoms, 72 k-points, bands at 101 k-points, spin-polarised): 42 min on 16 vCPUs (Intel Xeon).", "Together these used 289 vCPU-hours."]}}